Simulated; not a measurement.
{"formula": "KU(PO4)2", "space_group": "R-3", "property": "magnetic ordering temperature, exchange couplings and magnons", "method": {"name": "r²SCAN+U (U = 1 eV on uranium) fit to collinear orders' energies, with a classical Monte Carlo", "program": "The DFT code and UppASD 6.0.2", "known_error": "Our tests had too few crystals with such spins to give its error."}, "notes": ["These values belong to the calculated collinear order, which may well not be the real one, and another order would have others.", "The couplings are from the energies of collinear orders, with the relaxed crystal held. 6 runs were made, in cells of up to 24 atoms. The k-meshes have 30 to 49 points.", "The Curie–Weiss temperature is much rougher than an ordering temperature, and can have the wrong sign where couplings compete.", "With the same couplings, quantum spins S would have mean-field and Curie–Weiss temperatures (S + 1)/S times as large as these classical ones.", "With a U the couplings and magnons may still be too strong. Classical spins order too low, which can hide that in the temperature.", "The remaining notes are on the crystal's structure and ground state.", "The ground state's moments on uranium are the spins alone, without the orbital moments that spin–orbit coupling brings. The real moments on uranium, and their order, may be quite different, or they may vanish.", "In our tests on UO₂, CeO₂ and CeF₃, the gap in r²SCAN+U was about 1 to 3 eV too narrow (against the measured gaps in Chen and Kaltsoyannis, J. Phys. Chem. C 126, 11426, 2022; Lukens et al., Chemical Science, 2023; and Itoh et al., Journal of Luminescence, 2009).", "With spin–orbit coupling a gap in r²SCAN+U is usually too narrow, so it needn't be nearer the real one than the gap without.", "r²SCAN+U can choose the wrong magnetic order, or give one to a crystal that really has none."], "caution": "Some of these results are doubtful; see the notes after them.", "structure": {"cell": {"a": 5.09, "c": 24.52}, "sites": [["K", "3a", 0, 0, 0], ["U", "3b", 0, 0, 0.5], ["P", "6c", 0, 0, 0.2439], ["O", "6c", 0, 0, 0.304], ["O", "18f", 0.0363, 0.4002, 0.8853]], "relaxed_in": "r²SCAN+U (U = 1 eV on uranium)", "starting_structure": "a calculated one, made by putting other elements into a structure from the Materials Project or the Crystallography Open Database and relaxing it with the learned potential PET-OMat"}, "values": {"curie_temperature_K": null}, "ground_state": {"method": "r²SCAN+U", "program": "dft", "energy_above_hull_meV_per_atom": 10, "magnetic_order": "ferromagnetic", "kind_of_order_is_decided_in_this_method": false}, "notes_on_the_results": {"notes": ["Because of the f moments of U, none of the figures below is given as a value.", "They are fitted to E = −Σ J e·e over pairs of unit vectors, so a positive J favours parallel spins. There are 2 couplings, out to 8.7 Å, which take in those of longer bonds. Of the couplings, 1 is too small to tell from none, and taken as none. The fit misses the energies by 0.00 meV per spin, where those energies span 0.22 meV per spin. The spins are U 1.0 μB, by the orders' net moments. Spin–orbit coupling is left out, and the functional describes the f moments of U badly, so what follows may be far from the truth.", "The chief couplings in meV, each with the first atom's number of such neighbours: U–U +0.05 (6 at 5.09 Å).", "All of one atom's couplings add up to: U +0.33 meV.", "In the model this order is stable against every small turn, so no spiral, canting or other order lies lower.", "In a classical Monte Carlo (UppASD) it orders at 0.60 K, against 1.3 K in mean field. In one direction its order has next to no stiffness, since its layers or chains are hardly coupled or since couplings cancel, and a lone layer or chain of such spins never quite orders. So the Monte Carlo's figure is only an estimate: the temperature at which the order spreads across the finite sample that was simulated, or across one of its layers. Whether and where the real crystal orders would depend on its anisotropy and on quantum fluctuations, which are left out. The Curie–Weiss temperature is +1.3 K for these classical spins.", "Magnons, by UppASD's linear spin-wave theory without anisotropy: their band is 0.98 meV wide, and some spins twist almost freely, at least in one direction, so no stiffness is given for the long waves.", "The remaining notes are on the crystal's structure and ground state.", "The magnetic order is undecided, since the lowest states are too close to rank with confidence."]}, "run_times": {"this_property": ["r²SCAN+U single point, 6 runs (24 atoms, spin-polarised): from 9 s (49 k-points) to 35 s (30 k-points) on 16 vCPUs, summing to 2.3 min.", "UppASD, classical Heisenberg Monte Carlo temperature scan with the model's ground state and spin waves (1 spin and 3 couplings per cell, supercells of some thousands of spins): 25 s on 16 vCPUs (AMD EPYC).", "Together these used 43 vCPU-minutes."]}}